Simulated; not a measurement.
{"material": "amorphous Zr₁O₁.₄₅N₀.₃₆ on Si", "family": "amorphous insulators on silicon, germanium and other cubic channels", "design": {"channel": "Si", "host": "Zr", "guest": null, "share": 0.4, "nitrogen": 0.2}, "what": "one periodic stack of amorphous Zr₁O₁.₄₅N₀.₃₆ and Si(001), with two interfaces", "formula": "Zr41N18O71Si88", "method": "A stack is periodic, with two abrupt interfaces on Si(001), and has no native oxide, interlayer, hydrogen or fixed charge. The insulator has just enough extra anions to take the electrons of the faces' cut bonds. The insulator was melted and quenched between the faces by the learned potential PET-MAD, with every mass set to 25 u, under restraints that keep the channel whole, its back bonds free of anions, the anions apart and the film unpolarised. Then r²SCAN relaxed it for up to about eight steps at one k-point, with the channel's inner planes held, and lined up the two sides by the potentials at their atoms. The insulator's edges are medians over 6 cells of the glass alone, which PET-MAD quenched and r²SCAN relaxed. They are from PBE0 with 1/ε∞ of exact exchange, in one snapshot of PET-MAD's zero-point and 300 K vibrations. The channel's edges are HSE06's at r²SCAN's lattice, with the valence edge raised as spin–orbit coupling raises r²SCAN's. The code is our DFT code, but for the channel's lattice and spin–orbit shift and the glass's ε∞, which are VASP's.", "check_against_measurements": {"summary": "This method failed its check, against internal photoemission from one group on 12 channels and photoemission from seven groups on silicon. Between channels, a change in the insulator's conduction edge over the channel's valence edge was 0.68 eV off (root mean square), where 0.5 was allowed and predicting no change gives 0.70. A change of insulator was 0.69 eV off for electrons, against 0.64, and 0.87 for holes, against 0.92. Without silica, both were about twice as far off as predicting no change. Against internal photoemission, the conduction edges of insulators other than silica lay 0.5 eV too low on silicon, on average, and 0.5 eV too high on germanium. Barriers for holes were 0.7 eV too high on average, and Al₂O₃'s and HfO₂'s on silicon 0.9 to 2.3 eV too high. Nine of the alloy channels weren't compared, SiGe among them. The channel's gap, which the barrier for electrons subtracts, is unchecked, as are the density, the permittivity and the bonds.", "properties": {}}, "caveats": ["The potential feels no long-range field, and it sets where the ions near the interface end up, and so the interface's dipole. Melting eight pairs again in r²SCAN moved their mean barriers by up to 0.7 eV, and the standard errors leave that out.", "A stack has a gap if r²SCAN gives it over 0.3 eV at its one k-point. The others are averaged in, and the mean is unsound if they are the majority.", "By our own rule, a cell is partly crystallised if its cations' strongest Bragg peak is over half a perfect crystal's. Glassy ones have 0.15 to 0.4 of it, and some lie between.", "The hybrid's gaps of these glasses can miss those of real films by about 2 eV either way. Silica's is 9.9 eV against a measured 8.9 (Afanas'ev and Stesmans, 2000)."], "why_null": "On silicon, melts by this potential put the conduction edges of Al₂O₃, AlN and ZrO₂ 0.9 to 1.7 eV below those from internal photoemission, so such melts' barriers are left null where the cations are mostly Al or mostly Zr.", "against_photoemission": "This very pair wasn't compared. In the check's ZrO₂ on Si, the insulator's conduction edge over the channel's valence edge is 0.57 eV below the median of 3 series of measurements (whose values span 1.0 eV), and the barrier for holes is 0.30 eV above the median of 3 series of measurements (whose values span 0.6 eV). Nitrogen moves the valence edge, and this design may miss by another amount.", "this_stack": {"electron_barrier_ev": null, "hole_barrier_ev": null, "r2scan_gap_at_one_k_point_ev": 0.969}, "mean_of_all_stacks": {"electron_barrier_ev": null, "hole_barrier_ev": null, "percent_with_a_gap": 100.0}, "partly_crystallised": false, "strongest_bragg_peak_of_the_cations": 0.409, "mean_atom_of_the_channel_faces": {"bonds_to_insulator_anions": 2.0, "bonds_to_insulator_cations": 0.062, "bonds_along_the_face": 0.0, "share_with_under_four_bonds": 0.0}, "largest_force_left_ev_angstrom": 0.076, "quench_ps": 14.1, "structure_from_learned_potential": {"lattice_angstrom": [[10.88, 0.0, 0.0], [0.0, 10.88, 0.0], [0.0, 0.0, 30.401]], "sites_fractional": [["Si", 0.9993, 0.0115, 0.4497], ["Si", 0.2152, 0.2112, 0.4524], ["Si", 0.997, 0.4589, 0.4535], ["Si", 0.2694, 0.7503, 0.4463], ["Si", 0.461, 0.9713, 0.4511], ["Si", 0.7701, 0.2875, 0.4494], ["Si", 0.5151, 0.5129, 0.4361], ["Si", 0.7199, 0.7082, 0.4532], ["Si", 0.1259, 0.3599, 0.4034], ["Si", 0.3679, 0.1196, 0.4049], ["Si", 0.1171, 0.8681, 0.4068], ["Si", 0.374, 0.6262, 0.3963], ["Si", 0.6376, 0.3782, 0.397], ["Si", 0.8668, 0.1287, 0.4054], ["Si", 0.6234, 0.8704, 0.4097], ["Si", 0.8816, 0.6157, 0.4098], ["Si", 0.9953, 0.245, 0.3581], ["Si", 0.2439, 0.9942, 0.3595], ["Si", 0.9963, 0.745, 0.3608], ["Si", 0.2449, 0.4936, 0.3578], ["Si", 0.4991, 0.2467, 0.3592], ["Si", 0.7452, 0.998, 0.3613], ["Si", 0.504, 0.7558, 0.3574], ["Si", 0.7596, 0.5076, 0.3567], ["Si", 0.125, 0.125, 0.3131], ["Si", 0.375, 0.375, 0.3131], ["Si", 0.125, 0.625, 0.3131], ["Si", 0.375, 0.875, 0.3131], ["Si", 0.625, 0.125, 0.3131], ["Si", 0.875, 0.375, 0.3131], ["Si", 0.625, 0.625, 0.3131], ["Si", 0.875, 0.875, 0.3131], ["Si", 0.0, 0.0, 0.2684], ["Si", 0.25, 0.25, 0.2684], ["Si", 0.0, 0.5, 0.2684], ["Si", 0.25, 0.75, 0.2684], ["Si", 0.5, 0.0, 0.2684], ["Si", 0.75, 0.25, 0.2684], ["Si", 0.5, 0.5, 0.2684], ["Si", 0.75, 0.75, 0.2684], ["Si", 0.125, 0.375, 0.2237], ["Si", 0.375, 0.125, 0.2237], ["Si", 0.125, 0.875, 0.2237], ["Si", 0.375, 0.625, 0.2237], ["Si", 0.625, 0.375, 0.2237], ["Si", 0.875, 0.125, 0.2237], ["Si", 0.625, 0.875, 0.2237], ["Si", 0.875, 0.625, 0.2237], ["Si", 0.0, 0.25, 0.1789], ["Si", 0.25, 0.0, 0.1789], ["Si", 0.0, 0.75, 0.1789], ["Si", 0.25, 0.5, 0.1789], ["Si", 0.5, 0.25, 0.1789], ["Si", 0.75, 0.0, 0.1789], ["Si", 0.5, 0.75, 0.1789], ["Si", 0.75, 0.5, 0.1789], ["Si", 0.125, 0.125, 0.1342], ["Si", 0.375, 0.375, 0.1342], ["Si", 0.125, 0.625, 0.1342], ["Si", 0.375, 0.875, 0.1342], ["Si", 0.625, 0.125, 0.1342], ["Si", 0.875, 0.375, 0.1342], ["Si", 0.625, 0.625, 0.1342], ["Si", 0.875, 0.875, 0.1342], ["Si", 0.9929, 0.0042, 0.0895], ["Si", 0.2493, 0.255, 0.0886], ["Si", 0.9958, 0.5019, 0.0891], ["Si", 0.2489, 0.7546, 0.0897], ["Si", 0.4993, 0.9988, 0.0876], ["Si", 0.7469, 0.2567, 0.0901], ["Si", 0.4962, 0.5019, 0.0876], ["Si", 0.7478, 0.7569, 0.0881], ["Si", 0.1215, 0.3804, 0.0438], ["Si", 0.3727, 0.1275, 0.0436], ["Si", 0.1205, 0.8796, 0.0463], ["Si", 0.3728, 0.6348, 0.0433], ["Si", 0.6235, 0.3751, 0.0425], ["Si", 0.874, 0.14, 0.0453], ["Si", 0.6268, 0.8807, 0.0393], ["Si", 0.875, 0.6324, 0.0443], ["Si", 0.0166, 0.2399, 0.9973], ["Si", 0.2177, 0.0276, 0.0024], ["Si", 0.022, 0.7376, 0.9998], ["Si", 0.2292, 0.5243, 0.0011], ["Si", 0.5178, 0.2284, 0.998], ["Si", 0.7382, 0.0358, 0.9997], ["Si", 0.5128, 0.7379, 0.9954], ["Si", 0.7288, 0.5268, 0.0021], ["O", 0.0332, 0.6205, 0.6773], ["Zr", 0.3088, 0.7838, 0.5497], ["Zr", 0.703, 0.2129, 0.6025], ["O", 0.2544, 0.6685, 0.4928], ["Zr", 0.8378, 0.8602, 0.5451], ["Zr", 0.5933, 0.1677, 0.9006], ["O", 0.655, 0.247, 0.4811], ["N", 0.3401, 0.251, 0.6349], ["O", 0.8204, 0.4183, 0.6548], ["Zr", 0.6404, 0.9193, 0.8255], ["Zr", 0.3883, 0.4104, 0.9053], ["O", 0.5112, 0.2845, 0.7253], ["O", 0.2745, 0.4995, 0.8591], ["O", 0.4757, 0.0428, 0.4993], ["O", 0.7056, 0.0143, 0.8786], ["O", 0.1999, 0.5832, 0.7807], ["O", 0.3548, 0.9358, 0.5957], ["O", 0.7876, 0.3326, 0.5659], ["O", 0.4654, 0.7833, 0.9465], ["Zr", 0.6772, 0.6298, 0.9149], ["Zr", 0.8562, 0.5967, 0.6468], ["O", 0.9658, 0.5409, 0.7964], ["Zr", 0.1475, 0.5668, 0.6246], ["Zr", 0.2404, 0.9084, 0.6496], ["O", 0.8259, 0.0121, 0.9581], ["O", 0.3128, 0.5317, 0.6546], ["N", 0.8822, 0.3703, 0.4767], ["O", 0.4636, 0.0213, 0.8811], ["Zr", 0.3316, 0.6546, 0.8208], ["O", 0.0707, 0.35, 0.6573], ["Zr", 0.605, 0.4408, 0.8401], ["O", 0.774, 0.524, 0.8676], ["O", 0.2863, 0.761, 0.6938], ["N", 0.0016, 0.7942, 0.7723], ["Zr", 0.8523, 0.3887, 0.7866], ["N", 0.5234, 0.8012, 0.719], ["Zr", 0.9542, 0.9901, 0.6542], ["O", 0.7216, 0.7661, 0.8655], ["O", 0.7734, 0.7006, 0.5959], ["O", 0.7855, 0.5049, 0.9524], ["Zr", 0.5209, 0.9858, 0.5683], ["O", 0.3524, 0.0046, 0.6912], ["O", 0.4411, 0.3747, 0.5489], ["O", 0.4859, 0.0462, 0.7943], ["Zr", 0.0667, 0.0424, 0.5369], ["O", 0.2419, 0.0668, 0.7756], ["O", 0.6927, 0.2959, 0.8116], ["Zr", 0.6458, 0.4283, 0.6896], ["O", 0.1348, 0.063, 0.6328], ["O", 0.4336, 0.4369, 0.4721], ["N", 0.9305, 0.9597, 0.4981], ["O", 0.9618, 0.9316, 0.5894], ["O", 0.7418, 0.041, 0.7859], ["O", 0.2162, 0.4278, 0.5811], ["O", 0.7051, 0.9619, 0.5657], ["Zr", 0.087, 0.6882, 0.9064], ["Zr", 0.6394, 0.1871, 0.76], ["O", 0.9654, 0.2978, 0.9519], ["Zr", 0.6319, 0.9096, 0.6763], ["O", 0.9977, 0.0252, 0.8072], ["O", 0.6224, 0.1248, 0.9781], ["O", 0.4907, 0.7965, 0.8078], ["O", 0.5418, 0.7921, 0.63], ["Zr", 0.8744, 0.9332, 0.754], ["Zr", 0.8653, 0.6908, 0.8177], ["O", 0.2574, 0.8131, 0.7805], ["N", 0.8153, 0.9035, 0.6881], ["O", 0.7405, 0.6095, 0.6969], ["Zr", 0.8872, 0.3791, 0.899], ["O", 0.7223, 0.5367, 0.7879], ["N", 0.9593, 0.3179, 0.8387], ["O", 0.0114, 0.3252, 0.7508], ["O", 0.1907, 0.9111, 0.5327], ["Zr", 0.3977, 0.9211, 0.7505], ["O", 0.2874, 0.4622, 0.9578], ["Zr", 0.349, 0.8944, 0.907], ["N", 0.0494, 0.2258, 0.5601], ["Zr", 0.4689, 0.1715, 0.6724], ["Zr", 0.3463, 0.1316, 0.8323], ["O", 0.517, 0.548, 0.7195], ["Zr", 0.1171, 0.8835, 0.825], ["Zr", 0.1109, 0.4438, 0.8274], ["O", 0.207, 0.2709, 0.8191], ["O", 0.2054, 0.7383, 0.6063], ["Zr", 0.5906, 0.6733, 0.5816], ["N", 0.9789, 0.7915, 0.8627], ["O", 0.6072, 0.6089, 0.4622], ["O", 0.384, 0.5991, 0.5605], ["O", 0.0869, 0.4756, 0.4988], ["N", 0.5273, 0.5231, 0.8967], ["N", 0.5573, 0.5488, 0.6293], ["N", 0.7652, 0.3033, 0.729], ["Zr", 0.6027, 0.672, 0.7638], ["O", 0.1189, 0.1322, 0.9867], ["O", 0.2858, 0.2721, 0.4959], ["Zr", 0.1251, 0.7159, 0.7312], ["O", 0.3665, 0.8576, 0.4637], ["O", 0.2317, 0.0098, 0.8622], ["O", 0.9767, 0.0996, 0.7192], ["O", 0.4892, 0.5584, 0.8062], ["O", 0.6055, 0.6142, 0.9863], ["O", 0.983, 0.5295, 0.5931], ["Zr", 0.2906, 0.4776, 0.5181], ["Zr", 0.4859, 0.2451, 0.5043], ["N", 0.9875, 0.7931, 0.9498], ["N", 0.2439, 0.7609, 0.873], ["O", 0.472, 0.2682, 0.9485], ["O", 0.5773, 0.05, 0.6319], ["N", 0.5855, 0.3051, 0.6412], ["O", 0.5832, 0.0503, 0.7157], ["N", 0.1113, 0.108, 0.4711], ["O", 0.7585, 0.7375, 0.5039], ["O", 0.5584, 0.1715, 0.56], ["O", 0.1295, 0.6305, 0.9814], ["O", 0.0805, 0.8732, 0.6853], ["Zr", 0.4493, 0.6611, 0.6739], ["O", 0.4982, 0.8088, 0.5431], ["Zr", 0.4191, 0.4137, 0.6125], ["Zr", 0.8394, 0.8767, 0.9134], ["Zr", 0.9228, 0.2764, 0.6903], ["O", 0.7332, 0.7783, 0.9493], ["O", 0.271, 0.9621, 0.9585], ["O", 0.8541, 0.154, 0.6421], ["Zr", 0.0825, 0.1688, 0.7811], ["Zr", 0.955, 0.379, 0.5455], ["O", 0.7196, 0.2939, 0.8991], ["Zr", 0.1611, 0.2464, 0.6158], ["N", 0.7453, 0.8021, 0.7817], ["N", 0.4682, 0.2748, 0.8603], ["O", 0.034, 0.5168, 0.8867]]}, "structure_after_r2scan": {"lattice_angstrom": [[10.88, 0.0, 0.0], [0.0, 10.88, 0.0], [0.0, 0.0, 30.401]], "sites_fractional": [["Si", 0.0051, 0.0092, 0.4491], ["Si", 0.2193, 0.2071, 0.4514], ["Si", 0.9986, 0.4553, 0.4532], ["Si", 0.2734, 0.7449, 0.4452], ["Si", 0.4646, 0.965, 0.4494], ["Si", 0.7719, 0.2838, 0.4491], ["Si", 0.5191, 0.5111, 0.4355], ["Si", 0.7227, 0.707, 0.4518], ["Si", 0.1278, 0.3573, 0.4035], ["Si", 0.3711, 0.1156, 0.4044], ["Si", 0.1191, 0.8636, 0.4071], ["Si", 0.3769, 0.6222, 0.3954], ["Si", 0.6404, 0.3758, 0.3969], ["Si", 0.8694, 0.1259, 0.4059], ["Si", 0.6267, 0.8676, 0.4088], ["Si", 0.8842, 0.6137, 0.41], ["Si", 0.9953, 0.2444, 0.358], ["Si", 0.2437, 0.9922, 0.3592], ["Si", 0.9967, 0.7441, 0.3602], ["Si", 0.2445, 0.492, 0.3574], ["Si", 0.4999, 0.2462, 0.359], ["Si", 0.7469, 0.998, 0.3607], ["Si", 0.5043, 0.7551, 0.3569], ["Si", 0.7601, 0.5072, 0.3565], ["Si", 0.125, 0.125, 0.3131], ["Si", 0.375, 0.375, 0.3131], ["Si", 0.125, 0.625, 0.3131], ["Si", 0.375, 0.875, 0.3131], ["Si", 0.625, 0.125, 0.3131], ["Si", 0.875, 0.375, 0.3131], ["Si", 0.625, 0.625, 0.3131], ["Si", 0.875, 0.875, 0.3131], ["Si", 0.0, 0.0, 0.2684], ["Si", 0.25, 0.25, 0.2684], ["Si", 0.0, 0.5, 0.2684], ["Si", 0.25, 0.75, 0.2684], ["Si", 0.5, 0.0, 0.2684], ["Si", 0.75, 0.25, 0.2684], ["Si", 0.5, 0.5, 0.2684], ["Si", 0.75, 0.75, 0.2684], ["Si", 0.125, 0.375, 0.2237], ["Si", 0.375, 0.125, 0.2237], ["Si", 0.125, 0.875, 0.2237], ["Si", 0.375, 0.625, 0.2237], ["Si", 0.625, 0.375, 0.2237], ["Si", 0.875, 0.125, 0.2237], ["Si", 0.625, 0.875, 0.2237], ["Si", 0.875, 0.625, 0.2237], ["Si", 0.0, 0.25, 0.1789], ["Si", 0.25, 0.0, 0.1789], ["Si", 0.0, 0.75, 0.1789], ["Si", 0.25, 0.5, 0.1789], ["Si", 0.5, 0.25, 0.1789], ["Si", 0.75, 0.0, 0.1789], ["Si", 0.5, 0.75, 0.1789], ["Si", 0.75, 0.5, 0.1789], ["Si", 0.125, 0.125, 0.1342], ["Si", 0.375, 0.375, 0.1342], ["Si", 0.125, 0.625, 0.1342], ["Si", 0.375, 0.875, 0.1342], ["Si", 0.625, 0.125, 0.1342], ["Si", 0.875, 0.375, 0.1342], ["Si", 0.625, 0.625, 0.1342], ["Si", 0.875, 0.875, 0.1342], ["Si", 0.9936, 0.0036, 0.0898], ["Si", 0.2502, 0.2537, 0.0884], ["Si", 0.9963, 0.5014, 0.0891], ["Si", 0.2491, 0.7544, 0.0897], ["Si", 0.4992, 0.9993, 0.0873], ["Si", 0.7474, 0.2562, 0.0902], ["Si", 0.496, 0.5028, 0.0878], ["Si", 0.7476, 0.757, 0.0882], ["Si", 0.1228, 0.3796, 0.0437], ["Si", 0.3728, 0.1261, 0.0422], ["Si", 0.1205, 0.8791, 0.0463], ["Si", 0.3729, 0.6351, 0.0428], ["Si", 0.6234, 0.3756, 0.0429], ["Si", 0.875, 0.139, 0.0458], ["Si", 0.6272, 0.8815, 0.0391], ["Si", 0.8749, 0.6326, 0.0443], ["Si", 0.0174, 0.2385, 0.9983], ["Si", 0.2165, 0.0251, 0.0013], ["Si", 0.0221, 0.7375, 0.9999], ["Si", 0.2298, 0.5241, 0.0009], ["Si", 0.5192, 0.2304, 0.9981], ["Si", 0.7393, 0.037, 0.9997], ["Si", 0.5135, 0.7392, 0.9952], ["Si", 0.7276, 0.528, 0.0024], ["O", 0.0374, 0.6113, 0.6772], ["Zr", 0.3179, 0.7745, 0.5477], ["Zr", 0.7116, 0.1882, 0.598], ["O", 0.2598, 0.6602, 0.4911], ["Zr", 0.837, 0.8657, 0.5432], ["Zr", 0.5983, 0.1693, 0.9009], ["O", 0.6585, 0.2402, 0.4812], ["N", 0.3468, 0.2346, 0.6346], ["O", 0.8286, 0.4166, 0.657], ["Zr", 0.6557, 0.9112, 0.8244], ["Zr", 0.3931, 0.4131, 0.9054], ["O", 0.5249, 0.2672, 0.723], ["O", 0.2785, 0.4938, 0.8571], ["O", 0.4815, 0.0351, 0.4978], ["O", 0.7026, 0.0181, 0.8769], ["O", 0.211, 0.575, 0.7786], ["O", 0.3607, 0.9246, 0.5931], ["O", 0.7943, 0.3159, 0.5657], ["O", 0.4685, 0.7853, 0.9459], ["Zr", 0.6779, 0.6339, 0.915], ["Zr", 0.8589, 0.5952, 0.6475], ["O", 0.9745, 0.5289, 0.7945], ["Zr", 0.1525, 0.5533, 0.6248], ["Zr", 0.2471, 0.8904, 0.6477], ["O", 0.825, 0.0151, 0.9572], ["O", 0.3214, 0.5109, 0.6525], ["N", 0.8844, 0.3664, 0.4762], ["O", 0.4556, 0.0393, 0.887], ["Zr", 0.341, 0.6481, 0.8194], ["O", 0.0817, 0.3432, 0.656], ["Zr", 0.6155, 0.4365, 0.8405], ["O", 0.7781, 0.5333, 0.8682], ["O", 0.2854, 0.7335, 0.6887], ["N", 0.0115, 0.7779, 0.7727], ["Zr", 0.8607, 0.3732, 0.7865], ["N", 0.524, 0.7821, 0.7186], ["Zr", 0.9637, 0.9828, 0.6519], ["O", 0.7315, 0.7698, 0.8661], ["O", 0.7743, 0.6952, 0.5959], ["O", 0.7852, 0.5074, 0.9528], ["Zr", 0.5244, 0.9789, 0.5665], ["O", 0.3584, 0.982, 0.6885], ["O", 0.4454, 0.3676, 0.5472], ["O", 0.5089, 0.049, 0.7991], ["Zr", 0.0769, 0.0333, 0.537], ["O", 0.2838, 0.0722, 0.7687], ["O", 0.6945, 0.285, 0.8102], ["Zr", 0.6511, 0.4071, 0.6877], ["O", 0.1433, 0.0471, 0.6258], ["O", 0.4388, 0.4322, 0.4711], ["N", 0.9356, 0.9595, 0.4979], ["O", 0.9648, 0.9193, 0.588], ["O", 0.7604, 0.0282, 0.7829], ["O", 0.2254, 0.4176, 0.5802], ["O", 0.7165, 0.9871, 0.5649], ["Zr", 0.0957, 0.6845, 0.9067], ["Zr", 0.6494, 0.172, 0.7602], ["O", 0.9636, 0.2977, 0.9533], ["Zr", 0.6348, 0.8886, 0.6764], ["O", 0.0247, 0.0177, 0.797], ["O", 0.6255, 0.1285, 0.978], ["O", 0.5013, 0.8047, 0.8075], ["O", 0.5418, 0.7721, 0.6303], ["Zr", 0.887, 0.9146, 0.7517], ["Zr", 0.8767, 0.6782, 0.8186], ["O", 0.2674, 0.8071, 0.7779], ["N", 0.8217, 0.8983, 0.6869], ["O", 0.7428, 0.6148, 0.6978], ["Zr", 0.8882, 0.3856, 0.9014], ["O", 0.7335, 0.5206, 0.7876], ["N", 0.9572, 0.3219, 0.8422], ["O", 0.0211, 0.3139, 0.7507], ["O", 0.1955, 0.8975, 0.5303], ["Zr", 0.4182, 0.923, 0.7524], ["O", 0.2855, 0.4676, 0.9561], ["Zr", 0.3506, 0.8965, 0.9059], ["N", 0.0562, 0.2193, 0.5591], ["Zr", 0.4759, 0.1534, 0.6712], ["Zr", 0.3591, 0.1348, 0.8322], ["O", 0.5268, 0.5275, 0.7181], ["Zr", 0.1263, 0.8698, 0.8237], ["Zr", 0.1143, 0.4316, 0.8268], ["O", 0.2081, 0.2597, 0.816], ["O", 0.2122, 0.7219, 0.6027], ["Zr", 0.5939, 0.6575, 0.5807], ["N", 0.9879, 0.7862, 0.8622], ["O", 0.6111, 0.6072, 0.4614], ["O", 0.3976, 0.5927, 0.5579], ["O", 0.0886, 0.4711, 0.4986], ["N", 0.5299, 0.5276, 0.8946], ["N", 0.5669, 0.5287, 0.6284], ["N", 0.7756, 0.2862, 0.7282], ["Zr", 0.6198, 0.6575, 0.7593], ["O", 0.1188, 0.1311, 0.9855], ["O", 0.2892, 0.2695, 0.4948], ["Zr", 0.1359, 0.6998, 0.7307], ["O", 0.3716, 0.8508, 0.4632], ["O", 0.2414, 0.0013, 0.8561], ["O", 0.0066, 0.0982, 0.7108], ["O", 0.5029, 0.5601, 0.8047], ["O", 0.6049, 0.6148, 0.9858], ["O", 0.988, 0.5206, 0.5934], ["Zr", 0.2963, 0.4704, 0.5172], ["Zr", 0.488, 0.2382, 0.5028], ["N", 0.9911, 0.7921, 0.9493], ["N", 0.2505, 0.7553, 0.8714], ["O", 0.4762, 0.2749, 0.9488], ["O", 0.5808, 0.0287, 0.6324], ["N", 0.5952, 0.2837, 0.6395], ["O", 0.5756, 0.0251, 0.7187], ["N", 0.1181, 0.1024, 0.4709], ["O", 0.7619, 0.7406, 0.5022], ["O", 0.5496, 0.1648, 0.5605], ["O", 0.1282, 0.6298, 0.982], ["O", 0.0872, 0.8663, 0.6844], ["Zr", 0.4538, 0.6401, 0.6731], ["O", 0.5126, 0.8022, 0.5427], ["Zr", 0.4284, 0.3949, 0.6112], ["Zr", 0.846, 0.876, 0.9149], ["Zr", 0.9311, 0.2704, 0.6883], ["O", 0.7367, 0.78, 0.9502], ["O", 0.2627, 0.9559, 0.9566], ["O", 0.864, 0.147, 0.6405], ["Zr", 0.1132, 0.1525, 0.7685], ["Zr", 0.9598, 0.3721, 0.545], ["O", 0.7173, 0.306, 0.896], ["Zr", 0.168, 0.2353, 0.6143], ["N", 0.7595, 0.7883, 0.7807], ["N", 0.4741, 0.2804, 0.8597], ["O", 0.0374, 0.5175, 0.8865]]}, "definitions": "The barrier for holes is the channel's valence edge less the insulator's, and that for electrons is the insulator's conduction edge less the channel's. By our own rule, the glass's valence edge passes over one filled level for every 20 anions, which in oxides usually puts it 0.2 to 0.7 eV under the highest, and with nitrogen can put it further. Its conduction edge passes over up to as many empty levels that are spread over fewer than ten atoms.", "run_times": ["r²SCAN and HSE06 on the channel's crystal in our DFT code (8 atoms): 26 s on 16 vCPUs (Intel Xeon).", "melt, quench and vibrations of the glass with PET-MAD, 6 runs (101 atoms): 2,112 to 2,162 s each on 4 vCPUs (AMD EPYC).", "r²SCAN relaxation of the glass in our DFT code, 6 runs (101 atoms): 88 to 740 s each on 16 vCPUs (AMD EPYC).", "levels of the glass in our DFT code, once with HSE06 and twice with dielectric-dependent PBE0, 6 runs (101 atoms): 194 to 850 s each on 16 vCPUs (AMD EPYC, Intel Xeon).", "melt and quench of the insulator on the channel with PET-MAD, 10 runs (218 atoms): 672 to 1,365 s each on 16 vCPUs (AMD EPYC, Intel Xeon).", "r²SCAN relaxation of the stack in our DFT code, 10 runs (218 atoms): 125 to 388 s each on 16 vCPUs (AMD EPYC, Intel Xeon)."]}